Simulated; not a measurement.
{"formula": "NpI2Cl5", "space_group": "P-1", "property": "orbital make-up of the electronic states", "method": {"name": "r²SCAN+rVV10, with Löwdin's projections of the states", "program": "our DFT code", "known_error": "In our tests on 61 crystals, our DFT code and VASP agreed within 0.05 eV on a centre and 1 point on a share nine times in ten, but another choice of orbitals often changes a share by 10 to 60% of itself, and typically moves a centre by 0.1 eV, or by 0.3 for an early metal's d and 0.7 for a metal's p."}, "notes": ["Our DFT code projects the states on free atoms' orbitals, made orthogonal by Löwdin's method, and our own script averages over energy, so counts and shares are approximate.", "A shell's centre is the mean energy of the middle 80% of its filled states, over all its element's atoms, and its marks are the means around their 10% and 90% points. Its count includes its share of the bonds, so a formally empty shell has one too.", "Energies are from the valence-band top, and states are counted down to −12 eV, or −17 for Np 6d, I 5p and Cl 3p. A shell may have gaps between its marks, so its centre is a mean and needn't be a level. Weight in a distant band can pull a mark far out, and the centre too.", "In reality the 5f states of Np are much changed by spin–orbit coupling and by correlation, which are left out, so their figures are only a rough guide.", "The shares of the highest filled and the lowest empty state are means over any states that are degenerate with them. Those within 0.3 eV can differ, since a flatter band nearby can outweigh that state.", "The rest of the states lies in shells that aren't named, such as most elements' outer s, or in no orbital, as between the atoms. Most metals' empty p shells aren't projected on, so their neighbours' counts and shares take in part of that weight.", "The d shell of Np is wide enough to take in part of the neighbours' states, so its weight in the filled states can be too high.", "These states are calculated without spin–orbit coupling, which would split I 5p.", "The remaining notes are on the crystal's structure and ground state.", "A partly filled 5f shell has several states in r²SCAN, and a calculation can end in one that is up to 0.1 eV per atom above the lowest, with another gap and another ranking of the magnetic orders. An order of the 5f electrons can distort a crystal far more here than it really does: in our tests it strained a cubic one by 3.5%.", "The ground state's moments on neptunium are the spins alone, without the orbital moments that spin–orbit coupling brings. The real moments on neptunium, and their order, may be quite different, or they may vanish.", "r²SCAN puts the filled 5f levels of neptunium too high and the empty ones too low, so the real gap may be much wider than r²SCAN's, as it was by 1.5 to 2 eV in our tests of three dioxides.", "r²SCAN+rVV10 can choose the wrong magnetic order, or give one to a crystal that really has none."], "caution": "The crystal's structure or ground state is in some doubt; see the notes after the results.", "values": {"filled_shells": {"Np 6d": {"electrons_per_atom": 2.1, "centre_eV": null, "lower_mark_eV": null, "upper_mark_eV": -1.9}, "Np 5f": {"electrons_per_atom": 3.8, "centre_eV": -0.82, "lower_mark_eV": -2.3, "upper_mark_eV": -0.1}, "I 5p": {"electrons_per_atom": 4.7, "centre_eV": -2.4, "lower_mark_eV": -5.1, "upper_mark_eV": -0.5}, "Cl 3p": {"electrons_per_atom": 5.3, "centre_eV": -2.32, "lower_mark_eV": -3.6, "upper_mark_eV": -1.2}}, "shares_within_0.3_eV_of_the_valence_band_top_percent": {"Np 5f": 68, "Cl 3p": 22, "I 5p": 9, "the rest": 1}, "shares_within_0.3_eV_of_the_conduction_band_bottom_percent": {"I 5p": 78, "Cl 3p": 13, "Np 5f": 6, "Np 6d": 1, "the rest": 2}, "shares_of_the_highest_filled_state_percent": {"Np 5f": 71, "Cl 3p": 26, "I 5p": 2, "the rest": 1}, "shares_of_the_lowest_empty_state_percent": {"I 5p": 83, "Cl 3p": 13, "Np 6d": 2, "the rest": 2}}, "structure": {"cell": {"a": 7.676, "b": 8.597, "c": 9.069, "alpha": 92.26, "beta": 108.33, "gamma": 106.9}, "sites": [["Np", "1a", 0, 0, 0], ["Np", "1f", 0.5, 0, 0.5], ["I", "2i", 0.0972, 0.4157, 0.6361], ["I", "2i", 0.3927, 0.6412, 0.8596], ["Cl", "2i", 0.0833, 0.2604, 0.1804], ["Cl", "2i", 0.1772, 0.8921, 0.5564], ["Cl", "2i", 0.2403, 0.1614, 0.8648], ["Cl", "2i", 0.3036, 0.9236, 0.1864], ["Cl", "2i", 0.4911, 0.2904, 0.5263]], "relaxed_in": "r²SCAN+rVV10", "starting_structure": "a calculated one from the Alexandria database"}, "ground_state": {"method": "r²SCAN+rVV10", "program": "our DFT code", "energy_above_hull_meV_per_atom": 65, "magnetic_order": "ferrimagnetic"}, "notes_on_the_results": {"notes": ["Part of Np 6d lies far down, among the s bands, which pull its lower mark down to −14.7 eV, and can pull its centre too, which comes out at −5.26 eV, so neither is given as a value.", "The remaining notes are on the crystal's structure and ground state.", "The crystal's relaxation began in space group C2/m with 8 atoms in the primitive cell, and didn't keep that symmetry.", "Its opposed Np moments are equal, as in an antiferromagnet, and it counts as ferrimagnetic only because no symmetry relates their sites.", "Against the structure on which the magnetic orders were first compared, the lowest one's relaxation strains the crystal by up to 13.5% and shifts atoms by up to 1.48 Å."]}, "run_times": {"this_property": ["Our DFT code, r²SCAN+rVV10 single point with density of states (16 atoms, 80 k-points, 392-point k-mesh for the density of states, spin-polarised): 4.4 min on 16 vCPUs (Intel Xeon)."]}}